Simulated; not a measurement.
{"subject": "Diffusion of one Ni adatom on one layer of pseudomorphic Ni on Cu(111)", "series": ["Adatoms on one layer of pseudomorphic Ni on Cu(111), in which the adatom changes", "Ni adatoms on Cu(111), with a pseudomorphic cap beneath them, in which the cap changes"], "substrate": "The cell has Cu₄₈Ni₁₆ and one adatom, in 10.08 × 10.08 Å at 60°, and is 21.7 Å high. It was cut from the fcc crystal (a = 3.564 Å in PBEsol), with close-packed rows along x, and its lowest 32 atoms are held. The added element's arrangement is a chosen model, begun on the sites that continue the metal's own stacking, and wasn't compared with others, such as mixed, clustered or misfitted ones. In PBEsol the slab's moments of over 0.3 μB are all parallel. The clean slab was relaxed in each semilocal method, also from one random shake, which found nothing lower by over 0.02 eV. No other reconstruction was tried, whatever the real face does.", "method": {"PBEsol": "Plane-wave PAW in the DFT code, with a cutoff of 420 eV (the middle of a smooth one), 3 × 3 k-points centred on Γ, Gaussian smearing of 0.15 eV extrapolated to zero, and a dipole correction. Spin is collinear, with a free moment. Each site and saddle is converged to 0.03 eV/Å on DFT's own forces, and each saddle's DFT curvature along its path is negative or nearly zero, unless a doubt says otherwise. Forces had an SCF tolerance of 1e-6 eV an atom, which is looser than the default. Each energy had the default, and the program's search for lower electronic states. In a magnetic slab that search keeps the order of the slab's moments.", "r²SCAN+rVV10": "Converged in the same way at its own lattice constant (-0.1%), with a cutoff of 510 eV. Its points began at PBEsol's, and it had no search of its own for other sites or paths.", "RPBE": "Converged in the same way at its own lattice constant (+3.1%), with a cutoff of 420 eV. Its points began at PBEsol's, and it had no search of its own for other sites or paths.", "search": "The learned potential PET-OMat-S v1.0.0, corrected to this case's 8 PBEsol points, proposed the structures. From 6 unlike places it found 2 sites and traced 2 paths between sites, and 4 exchanges with one surface atom, of which DFT followed the lowest if it came within about 0.6 eV of the hops. Every energy here is DFT's, but which sites a saddle joins, and the stability of each point in other directions, rest on that corrected potential. An exchange that DFT didn't follow can still end far below the adatom's lowest site.", "left_out": "The energies have no zero-point or thermal part, and no spin–orbit coupling. The cell is neutral, and the surface has no defects but those named."}, "known_errors": ["No measurement on a strained, capped, alloyed or partly covered metal was compared. Against 87 measured barriers on flat faces, mostly of metals, r²SCAN+rVV10's median error is 26% (0.08 eV), more often too high than too low, which misses our mark of 20%. Between cases that share an adatom or a substrate and differ by over 0.1 eV, it has the right order in 169 of 186 pairs, with a mean error of 47% of the mean difference. The measurements have errors too, and those of different laboratories sometimes differ severalfold. On the 67 that all three have, the median errors are 25% in r²SCAN+rVV10, 26% in PBEsol and 19% in RPBE.", "Against 26 measured adsorption energies of metal atoms, nearly all on metals, r²SCAN+rVV10's median error is 26% (0.53 eV; always guessing the measured median gives 15%), and it binds too strongly in 21. That misses our mark of 10%.", "A harder search from other starts, begun on another potential, was made for 24 random cases of this sort. It changed none of 31 barriers by over 0.03 eV, and 2 more had a value in only one of the searches. Rearranged structures are only met by chance, and it met one over 0.1 eV below the usual search's lowest in 1 of those cases. In one its lowest site was 1.6 eV (20%) higher.", "In 15 random cases on flat metals, two more layers with a finer k-mesh and more vacuum changed barriers by a mean of 0.01 eV (2% of their mean size) and at most 0.03 eV, and adsorption energies by a mean of 0.04 eV (1% or less of their mean size) and at most 0.14 eV. In 1 case the larger cell gave no barrier. In one more the two cells' lowest sites were unlike structures, 2.8 eV apart.", "In 11 random cases on flat metals, a wider cell changed barriers by a mean of 0.01 eV (3% of their mean size) and at most 0.07 eV, and adsorption energies by a mean of 0.04 eV (1% of their mean size) and at most 0.11 eV. In one more the two cells' lowest sites were unlike structures, 1.1 eV apart."], "meanings": "An adsorption energy is from the clean slab and the free atom, and is negative where the atom binds. A barrier for hopping is the highest saddle on the lowest route that was found from the adatom's lowest site to a copy of it, less that site's energy. A structure counts as rearranged, and not as a site, if an atom of the slab has left its place, or if the adatom lies over 2 Å below where it would touch the slab from above (by covalent radii).", "energies_eV": {"barrier for hopping, in the easiest direction": {"PBEsol": 0.093, "r²SCAN+rVV10": 0.135, "RPBE": 0.097}, "adsorption energy": {"PBEsol": -4.287, "r²SCAN+rVV10": -3.703, "RPBE": -3.225}}, "agreement_between_methods": ["The barrier for hopping spans 0.042 eV among these 3 methods, or 39% of their mean size.", "The adsorption energy spans 1.062 eV among these 3 methods, or 28% of their mean size.", "They agree on the sign of each energy that more than one of them gives."], "rates_per_second": {"about": "At 25, 100, 250 and 400 °C, for crossing one copy of that saddle from the site that its barrier counts from, by transition-state theory with no tunnelling or recrossing. Every method takes PBEsol's prefactors, which treat the adatom alone, on a held slab, as a quantum harmonic oscillator. The prefactors haven't been checked against measurements, and an error of 0.1 eV in a barrier changes a rate 49-fold at 25 °C and 5.6-fold at 400 °C.", "hopping, in the easiest direction": {"prefactor": "3.0e12, 3.0e12, 3.0e12, 3.0e12 (from vibrations of 3.9, 3.9 and 6.7 THz at the site, and 5.1 and 6.8 THz across the saddle)", "note": "The barrier is under 3 kT from 100 °C in PBEsol, and from 250 °C in r²SCAN+rVV10 and RPBE. The motion is then no longer by separate hops, and the rate is only a scale.", "PBEsol": "8.1e10, 1.7e11, 3.8e11, 6.1e11", "r²SCAN+rVV10": "1.6e10, 4.6e10, 1.5e11, 2.9e11", "RPBE": "7.0e10, 1.5e11, 3.5e11, 5.7e11", "fastest_over_slowest": "5.1, 3.7, 2.5, 2.1"}}, "routes_in_PBEsol": {"barrier for hopping, in the easiest direction": "Routes of this height span the whole plane. On the corrected potential one of them has 2 moves, of 1.5 and 1.5 Å, and advances by (1.3, -2.2) Å."}, "sites_and_saddles_in_PBEsol": {"lowest site": {"place": "an hcp hollow (above an atom of the second layer)", "nearest_neighbours_A": "1 Ni at 2.23, 2 Ni at 2.24", "height_over_the_clean_slab's_outermost_atom_A": 1.62, "most_displaced_atom_of_the_slab": "Ni, by 0.11 Å", "adatom's_Bader_charge_e": 0.09, "adatom's_Hirshfeld_moment_muB_along_the_top_layer's": 0.95, "change_in_the_work_function_eV": -0.41, "atoms_around_the_adatom_A": "Ni 0.00 0.00 0.00; Ni 1.35 0.78 -1.60; Ni -1.35 0.78 -1.60; Ni 0.00 -1.56 -1.60; Ni 0.00 2.91 -1.60; Ni 2.52 -1.46 -1.60; Ni -2.52 -1.46 -1.60; Cu 0.00 0.00 -3.57; Ni -2.53 2.92 -1.62; Ni 2.53 2.92 -1.62; Ni 3.79 0.73 -1.62; Ni -3.79 0.73 -1.62; Ni 1.26 -3.65 -1.62; Ni -1.27 -3.65 -1.62"}, "saddle of the hop": {"energy_over_the_lowest_site_eV": 0.093, "place": "a bridge", "nearest_neighbours_A": "2 Ni at 2.19, 1 Ni at 2.53", "height_over_the_clean_slab's_outermost_atom_A": 1.61, "most_displaced_atom_of_the_slab": "Ni, by 0.18 Å", "adatom's_Bader_charge_e": 0.08, "adatom's_Hirshfeld_moment_muB_along_the_top_layer's": 0.93, "change_in_the_work_function_eV": -0.4, "adatom's_rough_share_of_the_motion_along_the_path": 0.93, "atoms_around_the_adatom_A": "Ni 0.00 0.00 0.00; Ni -0.66 1.27 -1.65; Ni 0.77 -1.21 -1.65; Ni -1.76 -1.01 -1.51; Ni 1.88 1.08 -1.51; Cu 0.68 0.39 -3.57; Ni -3.12 1.14 -1.60; Ni -0.57 -3.27 -1.60; Ni 0.69 3.34 -1.61; Ni 3.23 -1.08 -1.61; Cu -0.58 -1.79 -3.60; Cu -1.84 0.39 -3.60; Ni -1.84 3.34 -1.62; Ni 1.98 -3.27 -1.62"}, "other site 1": {"energy_over_the_lowest_site_eV": 0.027, "place": "an fcc hollow (above no atom of the second layer)", "nearest_neighbours_A": "2 Ni at 2.24, 1 Ni at 2.25", "height_over_the_clean_slab's_outermost_atom_A": 1.66, "most_displaced_atom_of_the_slab": "Ni, by 0.08 Å", "adatom's_Bader_charge_e": 0.09, "adatom's_Hirshfeld_moment_muB_along_the_top_layer's": 0.94, "change_in_the_work_function_eV": -0.44, "atoms_around_the_adatom_A": "Ni 0.00 0.00 0.00; Ni -1.32 -0.77 -1.64; Ni 0.00 1.53 -1.64; Ni 1.33 -0.77 -1.64; Ni -2.52 1.46 -1.64; Ni 0.00 -2.91 -1.64; Ni 2.53 1.46 -1.64; Cu -1.26 0.73 -3.64; Cu 0.00 -1.46 -3.64; Cu 1.26 0.73 -3.64; Ni -3.78 -0.73 -1.66; Ni -2.52 -2.91 -1.66; Ni -1.26 3.64 -1.66"}}, "clean_surface": {"work_function_eV": {"PBEsol": 5.26, "r²SCAN+rVV10": 4.92, "RPBE": 4.87}, "top_layer's_d_band_centre_from_the_Fermi_level_eV": {"PBEsol": {"Ni": -1.15}}, "largest_Hirshfeld_moment_of_an_atom_muB": {"PBEsol": 0.54, "r²SCAN+rVV10": 0.78, "RPBE": 0.6}}, "free_atom": {"moment_muB": {"PBEsol": 2.0, "r²SCAN+rVV10": 2.0, "RPBE": 2.0}}, "run_times": ["r²SCAN+rVV10 relaxation of a bulk metal in the DFT code (1 atoms): 8 s on 8 vCPUs (AMD EPYC).", "r²SCAN+rVV10 relaxation of a clean slab (64 atoms): 372 s on 16 vCPUs (AMD EPYC).", "PBEsol relaxation of a bulk metal in the DFT code (1 atoms): 7 s on 8 vCPUs (AMD EPYC).", "PBEsol relaxation of a clean slab, 2 runs (64 atoms): 30 to 168 s each on 16 vCPUs (AMD EPYC).", "search for sites and paths on the learned potential PET-OMat-S v1.0.0 (65 atoms): 59 s on 8 vCPUs (Intel Xeon).", "PBEsol single points that steer the search in the DFT code, 2 runs (65 atoms): 1,476 to 1,553 s each on 16 vCPUs (AMD EPYC 9755, Intel Xeon).", "search for sites and paths on the learned potential PET-OMat-S v1.0.0, corrected to the DFT points so far, 3 runs (65 atoms): 101 to 178 s each on 8 vCPUs (AMD EPYC, Intel Xeon).", "PBEsol points that settle a minimum, and its search for lower states, in the DFT code, 2 runs (65 atoms): 517 to 955 s each on 16 vCPUs (AMD EPYC, Intel Xeon Platinum 8488C).", "PBEsol points that settle a saddle, and its search for lower states, in the DFT code (65 atoms): 1,532 s on 16 vCPUs (Intel Xeon).", "PBEsol single point of a clean slab, with the search for lower states, in the DFT code (64 atoms): 173 s on 16 vCPUs (AMD EPYC).", "PBEsol states of a free atom in the DFT code (1 atoms): 58 s on 8 vCPUs (AMD EPYC).", "PBEsol single points for the adatom's vibrations in the DFT code, 2 runs (65 atoms): 590 to 813 s each on 16 vCPUs (Intel Xeon).", "r²SCAN+rVV10 single point of a clean slab, with the search for lower states, in the DFT code (64 atoms): 306 s on 16 vCPUs (AMD EPYC).", "r²SCAN+rVV10 states of a free atom in the DFT code (1 atoms): 150 s on 8 vCPUs (AMD EPYC).", "r²SCAN+rVV10 points that settle a minimum, and its search for lower states, in the DFT code, 2 runs (65 atoms): 989 to 1,122 s each on 16 vCPUs (AMD EPYC).", "r²SCAN+rVV10 points that settle a saddle, and its search for lower states, in the DFT code (65 atoms): 2,510 s on 16 vCPUs (AMD EPYC).", "RPBE relaxation of a bulk metal in the DFT code (1 atoms): 6 s on 8 vCPUs (AMD EPYC).", "RPBE relaxation of a clean slab, 2 runs (64 atoms): 29 to 174 s each on 16 vCPUs (AMD EPYC).", "RPBE single point of a clean slab, with the search for lower states, in the DFT code (64 atoms): 158 s on 16 vCPUs (AMD EPYC).", "RPBE states of a free atom in the DFT code (1 atoms): 18 s on 8 vCPUs (AMD EPYC).", "RPBE points that settle a minimum, and its search for lower states, in the DFT code, 2 runs (65 atoms): 334 to 362 s each on 16 vCPUs (Intel Xeon).", "RPBE points that settle a saddle, and its search for lower states, in the DFT code (65 atoms): 283 s on 16 vCPUs (AMD EPYC)."]}